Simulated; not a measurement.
{"formula": "Ba2Ge2Te5", "space_group": "Pna2_1", "property": "self-trapping of a carrier as a small polaron", "of": {"carrier": "hole"}, "method": {"name": "r²SCAN+rVV10 supercell at one k-point, searched from several distortions in PBEsol, with the carrier's self-interaction avoided by taking its energy from an orbital of the distorted, neutral cell and its forces from a run with a twentieth of it, and corrected for the cell's size", "program": "VASP 6.6.1, with our DFT code for the permittivities, and pydefect 0.10.1 for the correction", "known_error": "In 34 cases in oxides and halides, of which only three were free holes, it agreed with measurement on whether a carrier traps itself."}, "notes": ["A starting distortion around a single atom was calculated for Te, and for no other element.", "Only a few of the crystal's bonds and sites were distorted, so a trap elsewhere isn't ruled out.", "The values leave out spin–orbit coupling.", "The remaining notes are on the crystal's structure and ground state.", "Without spin–orbit coupling, a narrow gap in r²SCAN+rVV10 of a compound of Sb, Te, Hg or Tl can be too wide as well as too narrow."], "caution": "Some of these results are doubtful; see the notes after them.", "structure": {"cell": {"a": 13.426, "b": 9.211, "c": 9.993}, "sites": [["Ba", "4a", 0.1658, 0.1044, 0], ["Ba", "4a", 0.181, 0.0613, 0.4829], ["Ge", "4a", 0.0223, 0.3213, 0.6901], ["Ge", "4a", 0.0634, 0.5246, 0.3563], ["Te", "4a", 0.0044, 0.9545, 0.2382], ["Te", "4a", 0.0551, 0.6774, 0.9483], ["Te", "4a", 0.0811, 0.7013, 0.5549], ["Te", "4a", 0.2116, 0.3766, 0.2624], ["Te", "4a", 0.2151, 0.3441, 0.7178]], "relaxed_in": "r²SCAN+rVV10", "starting_structure": "a calculated one from the Materials Project"}, "values": {"trapping_energy_eV": 0.0}, "ground_state": {"method": "r²SCAN+rVV10", "program": "our DFT code", "energy_above_hull_meV_per_atom": 0, "magnetic_order": "none"}, "notes_on_the_results": {"notes": ["The supercell has 72 atoms, and its images lie 13.6 Å apart. In that cell, at one mean-value k-point, away from Γ, VASP relaxed six starting distortions with PBEsol, and then with r²SCAN+rVV10 the lowest that stayed localised and the likeliest that didn't. In r²SCAN+rVV10, at that k-point, the undistorted cell's highest filled orbital is 91% on Te, counting only what lies within spheres about the atoms.", "No self-trapped hole was found. Held on a pair of Te that were 4.08 Å apart, it costs 0.01 eV more than a free hole at the valence-band top, and is on the verge of spreading out. So the trapping energy is given as 0, though that cost is within this method's error. A large polaron, wider than the cell, isn't ruled out."]}, "run_times": {"this_property": ["Our DFT code, r²SCAN single point (36 atoms, 8 k-points): 46 s on 4 vCPUs (AMD EPYC).", "Our DFT code, r²SCAN single point (36 atoms, 36 k-points): 34 s on 16 vCPUs (AMD EPYC).", "Our DFT code, r²SCAN single point with band energies, 4 runs (36 atoms, 8 k-points): from 39 s (bands at 14 k-points) to 1.8 min (bands at 53 k-points) on 16 vCPUs (AMD EPYC), summing to 4.3 min.", "Our DFT code, r²SCAN DFPT Γ-point phonons, permittivity and Born charges with their ground state (36 atoms, 24 k-points, further k-points of its own for the field's response): 23 min on 16 vCPUs (Intel Xeon).", "pydefect, finite-size charge corrections, 4 runs: 3 to 7 s each on 4 vCPUs (AMD EPYC), summing to 18 s."]}}